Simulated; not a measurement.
{"formula": "Cr4Ga2CN", "space_group": "P-3m1", "property": "electric field gradients and quadrupole couplings", "method": {"name": "r²SCAN", "program": "dft", "known_error": "In our tests on 74 crystals, none a known magnet or with a U, 83 quadrupole couplings lay typically 10% from the measured ones, but small ones can be far off, and in four salts with nearly degenerate d orbitals Fe's Mössbauer splittings were mostly 1.6 to 3 times too large."}, "notes": ["The gradients are for atoms at rest. Vzz is the tensor's principal value of largest size. A coupling is the size of eQVzz/h, for the isotope's tabulated quadrupole moment Q (Stone, IAEA, INDC(NDS)-0833, 2021). A site's number counts its element's sites in the structure's order.", "The gradients are those of the magnetic state, whose order, uneven filling of the orbitals or slight distortion can give a site a gradient or an asymmetry that the structure's symmetry forbids. Where it makes a site's atoms differ, the largest is given. An NQR line leaves out the hyperfine field of that order, which would split it.", "The remaining notes are on the crystal's structure and ground state.", "r²SCAN can give a metal moments that are too large, or that the real one lacks, and can choose the wrong order."], "caution": "Some of these results are doubtful; see the notes after them.", "values": {"sites": {"Cr1": {"Vzz_1e21_V_per_m2": -0.96, "asymmetry": 0.18, "isotope": "53Cr", "quadrupole_coupling_size_MHz": 3.49, "highest_NQR_line_MHz": 1.75}, "Cr2": {"Vzz_1e21_V_per_m2": -0.68, "asymmetry": 0.93, "isotope": "53Cr", "quadrupole_coupling_size_MHz": 2.47, "highest_NQR_line_MHz": 1.4}, "Ga": {"Vzz_1e21_V_per_m2": -12.5, "asymmetry": 0.17, "Vzz_axis": "along c", "isotope": "69Ga", "quadrupole_coupling_size_MHz": 51.7, "highest_NQR_line_MHz": 26.0}, "C": {"Vzz_1e21_V_per_m2": 0.29, "asymmetry": 0.23}, "N": {"Vzz_1e21_V_per_m2": 0.52, "asymmetry": 0.07, "isotope": "14N", "quadrupole_coupling_size_MHz": 0.259, "highest_NQR_line_MHz": 0.199}}}, "structure": {"cell": {"a": 2.888, "c": 12.897}, "sites": [["Cr", "2d", "1/3", "2/3", 0.0879], ["Cr", "2d", "1/3", "2/3", 0.4101], ["Ga", "2d", "1/3", "2/3", 0.7523], ["C", "1a", 0, 0, 0], ["N", "1b", 0, 0, 0.5]], "relaxed_in": "r²SCAN", "starting_structure": "a calculated one, made by putting other elements into a structure from the Materials Project or the Crystallography Open Database and relaxing it with the learned potential PET-OMat"}, "ground_state": {"method": "r²SCAN", "program": "dft", "energy_above_hull_meV_per_atom": 23, "magnetic_order": "antiferromagnetic"}, "notes_on_the_results": {"notes": ["By Löwdin's projections, Ga's p orbital along the axis of Vzz holds 1.01 electrons, and the two across it 0.66 each on average. These counts move charge from anions to cations, so they compare only between sites with like neighbours, and to about 0.03 electron. In our tests such counts followed large changes of a gradient, but not always those of about 10%.", "At Cr1, Cr2, C and N, a coarser mesh of k-points may change the gradient by up to a quarter, or by 0.04 × 10²¹ V/m² where it is small.", "Where the asymmetry is near 1, Vzz's sign and axis say little.", "The remaining notes are on the crystal's structure and ground state.", "In its magnetic order, a distortion strains the crystal by up to 2.1% and shifts atoms by up to 0.05 Å, which is averaged out in the structure that is given."]}, "run_times": {"this_property": ["r²SCAN single point with electric field gradients, 2 runs (16 atoms, spin-polarised): 33 s (440 k-points) and 58 s (968 k-points) on 16 vCPUs (AMD EPYC).", "r²SCAN single point (16 atoms, 648 k-points, spin-polarised): 52 s on 16 vCPUs (AMD EPYC).", "Together these used 38 vCPU-minutes."]}}